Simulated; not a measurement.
{"formula": "CaCuO2", "space_group": "P4/mmm", "property": "vacancy", "of": {"defect": "Ca vacancy", "charge": 0}, "method": {"name": "r²SCAN supercell, relaxed in a fixed cell", "program": "dft", "known_error": "In 25 pure metals the vacancy's energy was 0.3 eV from the measured one on average and up to 1.1 eV off, and five vacancies other than O's in compounds with a gap were 0.2 to 1.1 eV too low; no alloy or metallic compound was checked, and of magnetic compounds only two oxides, whose O vacancies were 0.3 and 0.9 eV too high."}, "notes": ["Those differ slightly, which adds to the error of any difference between the runs, and can by itself fail a check.", "It is in an antiferromagnetic supercell of 96 atoms that repeats every 10.2 Å.", "In the compound the chemical potential of Ca is at most its element's, and wherever it is lower, the vacancy costs less by as much.", "This functional tends to spread holes that may really be localised, with a distortion and a deep level, and no starting structure was made to localise a single one.", "Only the neutral defect was calculated, though in a crystal with a gap a charged one may cost less.", "The remaining notes are on the crystal's structure and ground state.", "A non-collinear magnetic order, of which none was calculated, may be lower.", "r²SCAN can choose the wrong magnetic order, or give one to a crystal that really has none."], "caution": "Some of these results are doubtful; see the notes after them.", "values": {"formation_energy_with_its_atom_put_in_its_element_eV": 7.25, "the_same_with_no_atom_moved_eV": 8.71, "element_as": "fcc Ca (space group Fm-3m)", "change_of_net_moment_muB": 0.0}, "structure": {"cell": {"a": 3.837, "c": 3.162}, "sites": [["Ca", "1a", 0, 0, 0], ["Cu", "1d", 0.5, 0.5, 0.5], ["O", "2e", 0, 0.5, 0.5]], "relaxed_in": "r²SCAN", "starting_structure": "a calculated one from the Materials Project"}, "ground_state": {"method": "r²SCAN", "program": "dft", "energy_above_hull_meV_per_atom": 8, "magnetic_order": "antiferromagnetic"}, "notes_on_the_results": {"notes": ["Relaxing moves the nearest atoms: 8 O by 0.15 Å outwards.", "The crystal's gap in r²SCAN is 0.20 eV, and the vacancy leaves 2.0 holes in the valence band or near it. Electrons or holes crowd the band of so small a cell, and an estimate of that, 0.14 eV, has been taken off the energy. Even so, the vacancy's energy can lie 0.5 eV from a lone one's.", "A learned potential (PET-OMat) gave DFT its first guess, and found no other low minimum by pushing the atoms around this vacancy. Three further starting structures for DFT had a new bond between two of the vacancy's anions. Those gave no clearly lower form. Also relaxed: the same site from a starting structure with bonded anions, 2.22 eV higher (its largest move is O's 0.83 Å and its shortest new contact is O–O at 1.52 Å).", "The remaining notes are on the crystal's structure and ground state.", "Learned potentials relaxed some other structures of this formula and put them higher, and DFT didn't calculate them, so one may still be lower.", "Without a U, the gap in r²SCAN of a compound with moments on an open d shell can be several times too narrow."]}, "run_times": {"this_property": ["The learned potential PET-OMat, relaxations of a supercell with a vacancy (95 atoms, 1 defect position): 40 s on 16 vCPUs (Intel Xeon).", "r²SCAN relaxation in a fixed cell, 5 runs (12 k-points, spin-polarised): from 1.9 min (95 atoms, 4 steps) to 8.8 min (95 atoms, 13 steps) on 16 vCPUs (AMD EPYC), summing to 21 min.", "r²SCAN single point, 3 runs (95 atoms, 12 k-points, spin-polarised): 5.5 to 8.9 min each on 16 vCPUs (AMD EPYC), summing to 23 min.", "r²SCAN single point, 8 runs (spin-polarised): from 13 s (8 atoms, 432 k-points) to 3.6 min (95 atoms, 36 k-points) on 16 vCPUs (AMD EPYC), summing to 17 min.", "r²SCAN single point (8 atoms, 144 k-points, spin-polarised): 22 s on 4 vCPUs (AMD EPYC).", "Together these used 16 vCPU-hours.", "Its runs, timed or not, include those on the perfect crystal, but not any shared ones behind its element's energy."]}}